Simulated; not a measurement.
{"formula": "SbF5", "space_group": "I4/m", "property": "electric field gradients and quadrupole couplings", "method": {"name": "r²SCAN+rVV10", "program": "our DFT code", "known_error": "In our tests on 74 crystals, 83 quadrupole couplings of various elements lay typically 10% from the measured ones, and within 25% four times in five, though small ones can be far off."}, "notes": ["The gradients are for atoms at rest. Vzz is the tensor's principal value of largest size. A coupling is the size of eQVzz/h, for the isotope's tabulated quadrupole moment Q (Stone, IAEA, INDC(NDS)-0833, 2021). A site's number counts its element's sites in the structure's order.", "Spin–orbit coupling is left out, which can move the gradients at and beside Sb. In our tests it moved some heavy elements' by next to nothing, and Bi's in Bi₂Se₃ by over half.", "The remaining notes are on the crystal's structure and ground state.", "The gap of a halide in r²SCAN+rVV10 is typically 25 to 35% too narrow, by our tests."], "caution": "The crystal's structure or ground state is in some doubt; see the notes after the results.", "values": {"sites": {"Sb": {"Vzz_1e21_V_per_m2": 34.8, "asymmetry": 0.0, "Vzz_axis": "along c (towards a neighbouring F)", "isotope": "121Sb", "quadrupole_coupling_size_MHz": 457, "highest_NQR_line_MHz": 137}, "F1": {"Vzz_1e21_V_per_m2": 19.9, "asymmetry": 0.0}, "F2": {"Vzz_1e21_V_per_m2": 18.4, "asymmetry": 0.12}}}, "structure": {"cell": {"a": 6.253, "c": 4.047}, "sites": [["Sb", "2a", 0, 0, 0], ["F", "2b", 0, 0, 0.5], ["F", "8h", 0.0922, 0.2821, 0]], "relaxed_in": "r²SCAN+rVV10", "starting_structure": "a calculated one from the Alexandria database"}, "ground_state": {"method": "r²SCAN+rVV10", "program": "our DFT code", "energy_above_hull_meV_per_atom": 0, "magnetic_order": "none"}, "notes_on_the_results": {"notes": ["By Löwdin's projections, Sb's p orbital along the axis of Vzz holds 0.48 electrons, and the two across it 0.48 each on average. These counts move charge from anions to cations, so they compare only between sites with like neighbours, and to about 0.03 electron. In our tests an imbalance of under 0.2 electron followed the gradient poorly.", "The remaining notes are on the crystal's structure and ground state.", "Only estimates put some other structures of this formula higher, so one may still be lower. They rest on stored DFT results in VASP's r²SCAN+rVV10, shifted by a fit to the scale of our DFT code's r²SCAN+rVV10. Only the shift depends on structures that a learned potential relaxed."]}, "run_times": {"this_property": ["Our DFT code, r²SCAN+rVV10 single point with electric field gradients (6 atoms, 500 k-points): 10 s on 4 vCPUs (AMD EPYC).", "Our DFT code, r²SCAN+rVV10 single point (6 atoms, 500 k-points): 9 s on 4 vCPUs (AMD EPYC).", "Together these used 76 vCPU-seconds."]}}